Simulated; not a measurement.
{"formula": "AgCrUS4", "space_group": "Imma", "property": "Bader charges", "method": {"name": "r²SCAN, with Bader's analysis of the density", "program": "our DFT code", "known_error": "In our tests on over 100 crystals, our DFT code's and VASP's mean charges of an element differed by 0.01 e in the median, and by about 0.3 e at most, in perchlorates, where our DFT code's match a calculation with all the electrons."}, "notes": ["Sites are numbered by element in the order of the structure's list, and are given only where an element's atoms differ by 0.05 e or more.", "A Bader charge is not an oxidation state: in a salt it's usually smaller, and in an alloy it also counts how the atoms share the space.", "Our own script averages the atoms' charges, and gives any maximum of the density on a bond between two like atoms of a non-metal or metalloid to those atoms.", "Electrons between the atoms, as in an electride, count as an atom's unless the density has a maximum there.", "The values leave out spin–orbit coupling.", "The remaining notes are on the crystal's structure and ground state.", "A partly filled 5f shell has several states in r²SCAN, and a calculation can end in one that is up to 0.1 eV per atom above the lowest, with another gap and another ranking of the magnetic orders.", "The ground state's moments on uranium are the spins alone, without the orbital moments that spin–orbit coupling brings. The real moments on uranium, and their order, may be quite different, or they may vanish.", "r²SCAN puts the filled 5f levels of uranium too high and the empty ones too low, which can close a gap, and then makes its magnetic order unreliable.", "r²SCAN can give a metal moments that are too large, or that the real one lacks, and can choose the wrong order."], "caution": "The crystal's structure or ground state is in some doubt; see the notes after the results.", "structure": {"cell": {"a": 7.323, "b": 8.092, "c": 10.322}, "sites": [["Ag", "4e", 0, 0.25, 0.6618], ["Cr", "4c", 0.25, 0.25, 0.25], ["U", "4a", 0, 0, 0], ["S", "8h", 0, 0.0478, 0.2574], ["S", "8i", 0.2429, 0.25, 0.012]], "relaxed_in": "r²SCAN", "starting_structure": "a calculated one from the Alexandria database"}, "values": {"mean_charges_e": {"Ag": 0.48, "Cr": 1.4, "U": 2.12, "S": -1.0}, "charges_of_unlike_sites_e": {"S1": -0.97, "S2": -1.03}, "mean_basin_volumes_Å3": {"Ag": 22.1, "Cr": 10.1, "U": 19.4, "S": 25.3}}, "ground_state": {"method": "r²SCAN", "program": "our DFT code", "energy_above_hull_meV_per_atom": 27, "magnetic_order": "ferromagnetic"}, "notes_on_the_results": {"notes": ["The remaining notes are on the crystal's structure and ground state.", "The gap depends on the magnetic order: on the k-points of the final runs in r²SCAN, an order with opposed spins at +19.6 meV per Cr or U atom has a gap of about 0.3 eV, where the given order has none.", "The ground state's bands, in r²SCAN, touch or overlap only slightly, and that functional can close a real gap.", "Spin–orbit coupling takes the ground state's density of states at the Fermi level from 0.06 to 0.09 per eV per atom."]}, "run_times": {"this_property": ["Our DFT code, r²SCAN single point with Bader charges (14 atoms, 360 k-points, spin-polarised): 1.8 min on 16 vCPUs (Intel Xeon)."]}}